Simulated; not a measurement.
{"formula": "Sc6Mg7", "space_group": "R-3m", "property": "optical response and colour of a metal", "method": {"name": "r²SCAN", "program": "dft", "known_error": "In our tests on 21 metals, its reflectance near 633 nm missed the measured one by 4 percentage points in the median, but by 19 to 28 in copper, TiN and AuAl₂, and in an earlier test by 38 in VN."}, "notes": ["The spectrum is that of independent particles, without local fields or spin–orbit coupling. The free electrons' damping isn't calculated, but taken as 0.1 eV. The transitions between bands are smeared by 0.1 eV, and their lifetimes, which would smooth peaks and dips, are left out.", "A reflectance is a flat surface's at normal incidence, and the colour is that of its mirror reflection in daylight. They and ε are means over polarisations. The film is free-standing and has that mean ε, and the sunlight is AM1.5G. The sphere is far smaller than the wavelength, and a value for a range is a mean over photon energy.", "The lowest plasmon is taken as the first energy at which ε₁ rises through zero with an ε₂ under 2, or under 5 if that zero is sharp. The strongest peak of energy loss can lie far higher. Over 8 eV ε₁ often grazes zero, so the plasmon can be many eV wide, and another zero could have counted. Its energy hasn't been tested against measurement."], "values": {"unscreened_plasma_energy_of_free_electrons_eV": 3.12, "least_unscreened_plasma_energy_over_polarisations_eV": 2.58, "polarisation_of_plasmon_and_onset": "across c", "lowest_plasmon_eV": 11.84, "interband_onset_eV": null, "reflectance_percent": {"450 nm": 45, "550 nm": 52, "633 nm": 56, "650 nm": 56}, "permittivity_at_633_nm": {"ε1": -5.1, "ε2": 11}, "interband_ε2": {"0.5 eV": 92, "0.75 eV": 46, "1 eV": 20, "1.25 eV": 14, "1.5 eV": 13, "2 eV": 11, "3 eV": 7.7, "5 eV": 6.5}, "plasmonic_quality_−ε1/ε2_at_633_nm": 0.45, "colour_CIELAB": {"L*": 77, "a*": 1, "b*": 8, "C*": 8}, "sunlight_absorbed_by_an_opaque_piece_percent": 38, "daylight_through_a_10_nm_film_percent": 40, "width_of_hyperbolic_range_eV": 0.0, "absorption_of_a_small_sphere_in_water_um2_per_um3": {"400 to 700 nm": 28, "700 to 1350 nm": 7.5}, "mean_interband_ε2_from_800_to_2500_nm": 31}, "structure": {"cell": {"a": 5.792, "c": 31.765}, "sites": [["Sc", "6c", 0, 0, 0.1654], ["Sc", "6c", 0, 0, 0.3494], ["Sc", "6c", 0, 0, 0.4545], ["Mg", "3a", 0, 0, 0], ["Mg", "18h", 0.1644, 0.8356, 0.743]], "relaxed_in": "r²SCAN", "starting_structure": "a calculated one from the Alexandria database"}, "ground_state": {"method": "r²SCAN", "program": "dft", "energy_above_hull_meV_per_atom": 75, "magnetic_order": "none"}, "notes_on_the_results": {"notes": ["The free electrons' plasma energy is 3.12 eV (3.4 across c and 2.6 along c). The plasmon is given for light polarised across c, where the crystal conducts best. That polarisation's ε₁ first rises through zero at 3.14 eV, but with an ε₂ of 7.2 that is too damped to count as a plasmon. The lowest zero that is sharp, or has little loss, is the plasmon at 11.84 eV.", "Up to 8 eV, the mean ε₂ of the transitions between bands has a local peak of 12 at 4.2 eV. For light polarised across c, the ε₂ of the transitions between bands is already over 1 at 0.3 eV, the lowest energy that is looked at, so no onset is given. A clear window, in which it stays under 1 just above the plasmon, is looked for only where the plasmon lies under 5 eV.", "At 633 nm, depending on the polarisation, it reflects 59% across c and 50% along c, a contrast of 9 points.", "Between 0.5 and 5 eV, a small sphere of it in water absorbs with its most prominent peak at 3.72 eV, where its cross-section for each volume is 42 μm² per μm³ and ε is −0.79 + 7.9i for the polarisation that absorbs most. By 5 eV that cross-section has risen further, to 81. The sphere's plasmon needs ε₁ near −3.5 and a small ε₂.", "From 3.48 eV to 3.86 eV, ε₁ is negative for one polarisation and positive for another, and that is the widest of several such stretches. But to count as hyperbolic it has to be larger in size than ε₂ in both, and no such range is 0.05 eV wide. Within that stretch it comes nearest at 3.68 eV, where ε is −0.86 + 8.1i across c and 1.5 + 6.6i along c."]}, "run_times": {"this_property": ["r²SCAN single point with independent-particle optics (13 atoms, 242 k-points, 121-point k-mesh for the optics, 188 bands, k·p interpolation between the k-points): 80 s on 4 vCPUs (Intel Xeon)."]}}